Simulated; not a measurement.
{"formula": "C14H12ClN5", "space_group": "P-1", "property": "band gap under pressure", "method": {"name": "r²SCAN+rVV10, from cells of slightly less and more volume with the shape and atoms relaxed, at 0 K", "program": "dft", "known_error": "In our tests of r²SCAN on nine mostly stiff crystals without moments, the gap's dE/d ln V was on average 1.0 eV from the measured one and its dE/dP 7 meV per GPa, though a soft crystal's error per GPa can be many times that."}, "notes": ["Its molecules, chains or layers are only weakly bound to one another, so the modulus, and any slope per GPa, is rough.", "The remaining notes are on the crystal's structure and ground state.", "In a crystal of molecules, the gap in r²SCAN+rVV10 was typically 35 to 45% narrower than by G₀W₀ in our tests."], "caution": "Some of these results are doubtful; see the notes after them.", "structure": {"cell": {"a": 8.3, "b": 8.387, "c": 10.065, "alpha": 93.96, "beta": 112.34, "gamma": 94.07}, "sites": [["C", "2i", 0.0037, 0.248, 0.441], ["C", "2i", 0.0549, 0.3709, 0.3753], ["C", "2i", 0.1202, 0.2108, 0.5734], ["C", "2i", 0.2186, 0.4578, 0.4407], ["C", "2i", 0.2592, 0.0376, 0.8742], ["C", "2i", 0.2714, 0.0837, 0.2796], ["C", "2i", 0.2867, 0.2944, 0.641], ["C", "2i", 0.2964, 0.8093, 0.1902], ["C", "2i", 0.3335, 0.4186, 0.5732], ["C", "2i", 0.3265, 0.5391, 0.1151], ["C", "2i", 0.385, 0.0874, 0.8217], ["C", "2i", 0.4067, 0.2603, 0.7923], ["C", "2i", 0.3999, 0.6953, 0.1701], ["C", "2i", 0.4903, 0.9787, 0.7973], ["H", "2i", 0.0453, 0.8635, 0.1358], ["H", "2i", 0.079, 0.1156, 0.6247], ["H", "2i", 0.071, 0.6645, 0.1339], ["H", "2i", 0.1256, 0.8172, 0.6097], ["H", "2i", 0.177, 0.1333, 0.1876], ["H", "2i", 0.2023, 0.0238, 0.3379], ["H", "2i", 0.2552, 0.5555, 0.3892], ["H", "2i", 0.3645, 0.1798, 0.3523], ["H", "2i", 0.3682, 0.3342, 0.8674], ["H", "2i", 0.3651, 0.78, 0.8295], ["H", "2i", 0.4608, 0.4877, 0.6241], ["H", "2i", 0.4294, 0.244, 0.1616], ["N", "2i", 0.1278, 0.7776, 0.1728], ["N", "2i", 0.1521, -0.0006, 0.9177], ["N", "2i", 0.2695, 0.4059, 0.0705], ["N", "2i", 0.3684, 0.9673, 0.2343], ["N", "2i", 0.4638, 0.8181, 0.7999], ["Cl", "2i", 0.0879, 0.5819, 0.7912]], "relaxed_in": "r²SCAN+rVV10", "starting_structure": "a measured one from the Crystallography Open Database"}, "values": {"gap_slope_with_pressure_meV_per_GPa": -73.2, "gap_slope_with_log_volume_eV": 0.86, "least_direct_gap_slope_with_log_volume_eV": 0.72, "hydrostatic_bulk_modulus_GPa": 11.7}, "ground_state": {"method": "r²SCAN+rVV10", "program": "dft", "energy_above_hull_meV_per_atom": 264, "band_gap_eV": 3.4, "magnetic_order": "none"}, "notes_on_the_results": {"notes": ["With 2% less and more volume (steps of 0.02 in ln V), and the shape and atoms relaxed, the pressure changes by +0.26 and −0.21 GPa, which is a bulk modulus of 11.7 GPa. Each 1% of volume changes a by 0.27%, b by 0.17% and c by 0.62%, and the angles too.", "The r²SCAN+rVV10 gap changes by −18 meV when squeezed and by +16 meV when stretched, so dE/d ln V is 0.86 eV and dE/dP is −73.2 meV per GPa.", "The least direct gap changes by −15 meV when squeezed and by +14 meV when stretched, so its dE/d ln V is 0.72 eV and its dE/dP is −62.0 meV per GPa.", "A slope of under 1 eV in the volume is within the method's error, so even its sign is unsure."]}, "run_times": {"this_property": ["r²SCAN+rVV10 relaxation in a fixed cell, 11 runs (64 atoms, 75 k-points): from 41 s (1 step) to 3.9 min (8 steps) on 16 vCPUs, summing to 23 min.", "r²SCAN+rVV10 single point with band energies, 3 runs (64 atoms, 18 k-points, bands at 65 k-points): 29 to 39 s each on 16 vCPUs (Intel Xeon), summing to 1.7 min.", "Together these used 6.5 vCPU-hours."]}}